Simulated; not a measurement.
{"formula": "RbEuPS4", "space_group": "P2_1/m", "property": "magnetic ground state among collinear orders", "method": {"name": "r²SCAN+rVV10", "program": "dft", "known_error": "On compounds whose moments are Eu's in our tests, it told rightly whether a magnet has a net moment or is an antiferromagnet in 40 of 65, gave a net moment to 25 of the 51 antiferromagnets, and gave moments to all 6 that have no magnetic order. Its competing phases and elements may have used any of our builds. Put on one zero, their energies agreed within 0.13 meV per atom in nine of ten, but about one magnetic run in fifty ended in another state."}, "notes": ["The moments are spins alone, and a site's is that within a sphere whose radius is about 0.4 of its atom's shortest bond.", "r²SCAN can make the volume of a compound of divalent Eu 5% too small.", "r²SCAN puts europium's filled 4f states too high, so the real gap may be much wider than r²SCAN's."], "caution": "Some of these results are doubtful; see the notes after them.", "values": {"magnetic_order": "ferromagnetic", "kind_of_order_is_decided_in_this_method": false, "net_moment_μB_per_formula_unit": 7.0, "magnetisation_T": 0.45, "site_moments_μB": {"Eu": 6.83}, "list_of_orders": [{"order": "parallel spins", "energy_meV_per_magnetic_atom": 0}, {"order": "spins opposed in none of the Eu–Eu pairs at 4.25 Å, none at 5.09 Å, none at 6.36 Å, none at 6.65 Å and all at 8.61 Å", "energy_meV_per_magnetic_atom": 0.0}, {"order": "spins opposed in none of the Eu–Eu pairs at 4.25 Å, all at 5.09 Å, all at 6.36 Å, none at 6.65 Å and none at 8.61 Å", "energy_meV_per_magnetic_atom": 0.7}, {"order": "spins opposed in none of the Eu–Eu pairs at 4.25 Å, all at 5.09 Å, all at 6.36 Å, none at 6.65 Å and all at 8.61 Å", "energy_meV_per_magnetic_atom": 0.7}, {"order": "spins opposed in half of the Eu–Eu pairs at 4.25 Å, half at 5.09 Å, all at 6.36 Å, all at 6.65 Å and half at 8.61 Å", "energy_meV_per_magnetic_atom": 2.0}]}, "structure": {"cell": {"a": 6.363, "b": 6.645, "c": 9.046, "beta": 108.97}, "sites": [["Rb", "2e", 0.1976, 0.25, 0.4211], ["Eu", "2e", 0.281, 0.25, 0.9618], ["P", "2e", 0.6898, 0.25, 0.805], ["S", "2e", 0.8612, 0.25, 0.041], ["S", "2e", 0.8964, 0.25, 0.6746], ["S", "4f", 0.5127, 0.5026, 0.2398]], "relaxed_in": "r²SCAN+rVV10", "starting_structure": "a calculated one from the Open Quantum Materials Database"}, "ground_state": {"method": "r²SCAN+rVV10", "program": "dft", "energy_above_hull_meV_per_atom": 0}, "notes_on_the_results": {"notes": ["By their coarse meshes of k-points, the list's energies can be several meV off.", "The magnetic order is undecided, since the lowest states are too close to rank with confidence. One of them has opposed spins and no net moment, and the values are for another. The pairs that S bridges at over 140° are Eu–S–Eu at 6.36 Å (156°) and 6.65 Å (150°).", "This is the lowest state found from ten collinear starts. The list's distances and energies, per Eu, are from rougher runs with fewer k-points, on the structure relaxed from parallel spins. With the full k-points, and relaxed only where that promised a gain, the best other state lies within 0.1 meV per Eu of it. In the rougher runs, an opposed order at +3.2 meV per Eu has a gap in r²SCAN+rVV10 that is 0.07 eV wider than parallel spins'. The list leaves out further states, from +1.7 up."]}}